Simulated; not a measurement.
{"formula": "YTiCo4", "space_group": "F-43m", "property": "magnetic moments under pressure", "method": {"name": "r²SCAN, from cells of slightly less and more volume with the shape and atoms relaxed, at 0 K", "program": "dft", "known_error": "In our tests of r²SCAN on three strongly magnetic metals, the net moment's fall with pressure was within 12% of the measured one in two of them, but three times too small in YFe₂, and in 29 crystals whose d ln m/d ln V was 1 or more, another meta-GGA found no magnetic order in half, and typically differed by a factor of two in the rest."}, "notes": ["The remaining notes are on the crystal's structure and ground state.", "r²SCAN puts the magnetic metals Cr, Fe and Co too low in energy beside many of their compounds, so one that has been made can seem unstable, most of all where that element is among its competing phases.", "r²SCAN can give a metal moments that are too large, or that the real one lacks, and can choose the wrong order."], "values": {"log_moment_slope_with_log_volume": 1.45, "hydrostatic_bulk_modulus_GPa": 137}, "structure": {"cell": {"a": 6.949}, "sites": [["Y", "4a", 0, 0, 0], ["Ti", "4c", 0.25, 0.25, 0.25], ["Co", "16e", 0.6248, 0.6248, 0.6248]], "relaxed_in": "r²SCAN", "starting_structure": "a calculated one from the Alexandria database"}, "ground_state": {"method": "r²SCAN", "program": "dft", "energy_above_hull_meV_per_atom": 132, "magnetic_order": "ferrimagnetic"}, "notes_on_the_results": {"notes": ["With 2% less and more volume (steps of 0.02 in ln V), and the shape and atoms relaxed, in the same magnetic order, the pressure changes by +2.87 and −2.62 GPa, which is a bulk modulus of 137 GPa.", "The integral of the spin density's size, which is 1.43 μB per atom, changes by −2.92% when squeezed and by +2.89% when stretched, so d ln m/d ln V is 1.45. The net moment changes by −0.057 and +0.059 μB per formula unit."]}, "run_times": {"this_property": ["r²SCAN relaxation in a fixed cell, 3 runs (6 atoms, 1,024 k-points, spin-polarised): from 9 s (1 step) to 12 s (2 steps) on 16 vCPUs (Intel Xeon), summing to 32 s."]}}